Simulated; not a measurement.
{"formula": "CaAu2Bi2", "space_group": "P2_1/m", "property": "electric field gradients and quadrupole couplings", "method": {"name": "r²SCAN+rVV10", "program": "dft", "known_error": "These runs use's own PAW data, which differ from the ground state's."}, "notes": ["Spin–orbit coupling is left out, which can move the gradients at and beside Au and Bi. In our tests it moved some heavy elements' by next to nothing, and Bi's in Bi₂Se₃ by over half."], "caution": "Some of these results are doubtful; see the notes after them.", "structure": {"cell": {"a": 4.945, "b": 4.69, "c": 11.527, "beta": 91.22}, "sites": [["Ca", "2e", 0.2142, 0.25, 0.2813], ["Au", "2e", 0.0438, 0.25, 0.8398], ["Au", "2e", 0.8441, 0.25, 0.4785], ["Bi", "2e", 0.3389, 0.25, 0.6385], ["Bi", "2e", 0.7091, 0.25, 1.0276]], "relaxed_in": "r²SCAN+rVV10", "starting_structure": "a calculated one from the Alexandria database"}, "values": {"sites": {"Ca": {"Vzz_1e21_V_per_m2": -1.05, "asymmetry": 0.77, "isotope": "43Ca", "quadrupole_coupling_size_MHz": 1.03, "highest_NQR_line_MHz": 0.207}, "Au1": {"Vzz_1e21_V_per_m2": -28.9, "asymmetry": 0.3, "isotope": "197Au", "quadrupole_coupling_size_MHz": 383, "highest_NQR_line_MHz": 194}, "Au2": {"Vzz_1e21_V_per_m2": 28.0, "asymmetry": 0.38, "isotope": "197Au", "quadrupole_coupling_size_MHz": 371, "highest_NQR_line_MHz": 190}, "Bi1": {"Vzz_1e21_V_per_m2": 12.3, "asymmetry": 0.82, "Vzz_axis": "at 48° to its shortest bond (to Au)", "isotope": "209Bi", "quadrupole_coupling_size_MHz": 126, "highest_NQR_line_MHz": 19.8}, "Bi2": {"Vzz_1e21_V_per_m2": -31.7, "asymmetry": 0.41, "Vzz_axis": "at 23° to its shortest bond (to Au)", "isotope": "209Bi", "quadrupole_coupling_size_MHz": 323, "highest_NQR_line_MHz": 53.1}}}, "ground_state": {"method": "r²SCAN+rVV10", "program": "dft", "energy_above_hull_meV_per_atom": 92, "magnetic_order": "none"}, "notes_on_the_results": {"notes": ["The gradients are for atoms at rest. Vzz is the tensor's principal value of largest size. A coupling is the size of eQVzz/h, for the isotope's tabulated quadrupole moment Q (Stone, IAEA, INDC(NDS)-0833, 2021, and for Bi arXiv:2503.19488). A site's number counts its element's sites in the structure's order.", "By Löwdin's projections in the DFT code, Bi1's p orbital along the axis of Vzz holds 1.22 electrons, and the two across it 1.28 each on average; Bi2's p orbital along the axis of Vzz holds 1.26 electrons, and the two across it 1.07 each on average. These counts move charge from anions to cations, so they compare only between sites with like neighbours, and to about 0.03 electron. In our tests an imbalance of under 0.2 electron followed the gradient poorly.", "The gradient at Au1 and Au2 is less sure than the known error says. Those of linear gold(I) were 11 to 38% too small, and those of square-planar gold(III) up to 1.9 mm/s off, most of all where the measured one is near zero.", "At Ca, Au1 and Au2, a coarser mesh of k-points may change the gradient by up to a quarter, or by 0.04 × 10²¹ V/m² where it is small.", "Where the asymmetry is near 1, Vzz's sign and axis say little.", "The remaining notes are on the crystal's structure and ground state.", "The crystal's relaxation moved far from the starting structure."]}, "run_times": {"this_property": ["r²SCAN+rVV10 single point with electric field gradients (10 atoms, 1,440 k-points): 93 s on 16 vCPUs (Intel Xeon).", "r²SCAN+rVV10 single point with electric field gradients on a coarser k-mesh as a check (10 atoms, 720 k-points): 1.9 min on 4 vCPUs (Intel Xeon).", "r²SCAN+rVV10 single point (10 atoms, 336 k-points): 19 s on 16 vCPUs (AMD EPYC).", "Together these used 37 vCPU-minutes."]}}